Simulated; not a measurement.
{"formula": "Sc2AgAuSn2", "space_group": "Pm", "property": "orbital make-up of the electronic states", "method": {"name": "r²SCAN, with Löwdin's projections of the states", "program": "our DFT code", "known_error": "In our tests on 61 crystals, our DFT code and VASP agreed within 0.05 eV on a centre and 1 point on a share nine times in ten, but another choice of orbitals often changes a share by 10 to 60% of itself, and typically moves a centre by 0.1 eV, or by 0.3 for an early metal's d and 0.7 for a metal's p."}, "notes": ["Our DFT code projects the states on free atoms' orbitals, made orthogonal by Löwdin's method, and our own script averages over energy, so counts and shares are approximate.", "A shell's centre is the mean energy of the middle 80% of its filled states, over all its element's atoms, and its marks are the means around their 10% and 90% points. Its count includes its share of the bonds, so a formally empty shell has one too.", "Energies are from the Fermi level, and states are counted down to −12 eV, or −17 for Sc 3d, Sn 5s and Sn 5p. A shell may have gaps between its marks, so its centre is a mean and needn't be a level. Weight in a distant band can pull a mark far out, and the centre too.", "Densities of states are of both spins, and are converged to about 5%, except beside narrow peaks and in dips. Those at the Fermi level are averaged over about 0.1 eV, so beside a steep edge they take in its tail.", "The rest of the states lies in shells that aren't named, such as most elements' outer s, or in no orbital, as between the atoms. Most metals' empty p shells aren't projected on, so their neighbours' counts and shares take in part of that weight.", "The d shell of Sc is wide enough to take in part of the neighbours' states, so its weight in the filled states and at the Fermi level can be too high.", "These states are calculated without spin–orbit coupling, which would split Au 5d and Sn 5p."], "caution": "The crystal's structure or ground state is in some doubt; see the notes after the results.", "values": {"filled_shells": {"Sc 3d": {"electrons_per_atom": 1.8, "centre_eV": -2.26, "lower_mark_eV": -6.4, "upper_mark_eV": -0.6}, "Ag 4d": {"electrons_per_atom": 9.7, "centre_eV": -6.02, "lower_mark_eV": -6.4, "upper_mark_eV": -5.4}, "Au 5d": {"electrons_per_atom": 9.5, "centre_eV": -5.76, "lower_mark_eV": -6.4, "upper_mark_eV": -4.9}, "Sn 5s": {"electrons_per_atom": 1.5, "centre_eV": -7.84, "lower_mark_eV": -9.3, "upper_mark_eV": -3.7}, "Sn 5p": {"electrons_per_atom": 3.4, "centre_eV": -2.74, "lower_mark_eV": -6.1, "upper_mark_eV": -1.0}}, "states_at_the_fermi_level_per_eV_per_atom": 0.054, "mean_states_per_eV_per_atom_in_ranges_from_the_fermi_level": {"−1.5 to 0 eV": 0.47, "−0.3 to 0 eV": 0.1, "0 to 0.3 eV": 0.078, "0 to 1.5 eV": 0.55}, "shares_at_the_fermi_level_percent": {"Sc 3d": 73, "Sn 5p": 15, "Au 5d": 2, "Ag 4d": 1, "the rest": 8}, "states_at_the_fermi_level_per_eV_per_atom_of_its_element": {"Sc 3d": 0.12, "Ag 4d": 0.005, "Au 5d": 0.005, "Sn 5s": 0.0, "Sn 5p": 0.025}}, "structure": {"cell": {"a": 7.928, "b": 4.576, "c": 15.178, "beta": 100.01}, "sites": [["Sc", "1a", 0, 0, 0], ["Sc", "1a", 0.2482, 0, 0.7503], ["Sc", "1a", 0.4969, 0, 0.4993], ["Sc", "1a", 0.7494, 0, 0.2501], ["Sc", "1b", 0.0039, 0.5, 0.5021], ["Sc", "1b", 0.2517, 0.5, 0.2515], ["Sc", "1b", 0.5009, 0.5, -0.0001], ["Sc", "1b", 0.7535, 0.5, 0.7515], ["Ag", "1a", 0.0632, 0, 0.188], ["Ag", "1a", 0.5631, 0, 0.688], ["Ag", "1a", 0.8131, 0, 0.4385], ["Ag", "1b", 0.5626, 0.5, 0.1876], ["Au", "1a", 0.3128, 0, 0.9376], ["Au", "1b", 0.0636, 0.5, 0.6887], ["Au", "1b", 0.3125, 0.5, 0.4381], ["Au", "1b", 0.8134, 0.5, 0.938], ["Sn", "1a", 0.123, 0, 0.3748], ["Sn", "1a", 0.3755, 0, 0.126], ["Sn", "1a", 0.6251, 0, 0.8747], ["Sn", "1a", 0.8735, 0, 0.625], ["Sn", "1b", 0.1262, 0.5, 0.876], ["Sn", "1b", 0.378, 0.5, 0.6264], ["Sn", "1b", 0.6274, 0.5, 0.3754], ["Sn", "1b", 0.8761, 0.5, 0.1265]], "relaxed_in": "r²SCAN", "starting_structure": "a calculated one from the Open Quantum Materials Database"}, "ground_state": {"method": "r²SCAN", "program": "our DFT code", "energy_above_hull_meV_per_atom": 13, "magnetic_order": "none"}, "notes_on_the_results": {"notes": ["Within 1.5 eV of the Fermi level the density of states, per eV and atom and averaged over about 0.1 eV, is highest (2.33) at the upper end of that range. Within 1.5 eV of the Fermi level it is lowest (0.043) at +0.05 eV.", "The remaining notes are on the crystal's structure and ground state.", "The ground state's bands, in r²SCAN, touch or overlap only slightly, and that functional can close a real gap."]}, "run_times": {"this_property": ["Our DFT code, r²SCAN single point with density of states (24 atoms, 120 k-points, 630-point k-mesh for the density of states): 12 min on 16 vCPUs (Intel Xeon)."]}}